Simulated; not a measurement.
{"formula": "HfZrNi", "space_group": "Ima2", "property": "optical response and colour of a metal", "method": {"name": "r²SCAN", "program": "dft", "known_error": "In our tests on 21 metals, its reflectance near 633 nm missed the measured one by 4 percentage points in the median, but by 19 to 28 in copper, TiN and AuAl₂, and in an earlier test by 38 in VN."}, "notes": ["The spectrum is that of independent particles, without local fields or spin–orbit coupling. The free electrons' damping isn't calculated, but taken as 0.1 eV. The transitions between bands are smeared by 0.1 eV, and their lifetimes, which would smooth peaks and dips, are left out.", "A reflectance is a flat surface's at normal incidence, and the colour is that of its mirror reflection in daylight. They and ε are means over polarisations. The film is free-standing and has that mean ε, and the sunlight is AM1.5G. The sphere is far smaller than the wavelength, and a value for a range is a mean over photon energy.", "The lowest plasmon is taken as the first energy at which ε₁ rises through zero with an ε₂ under 2, or under 5 if that zero is sharp. The strongest peak of energy loss can lie far higher. Over 8 eV ε₁ often grazes zero, so the plasmon can be many eV wide, and another zero could have counted. Its energy hasn't been tested against measurement."], "values": {"unscreened_plasma_energy_of_free_electrons_eV": 2.44, "least_unscreened_plasma_energy_over_polarisations_eV": 2.37, "polarisation_of_plasmon_and_onset": "none, as they are those of the mean ε", "lowest_plasmon_eV": 16.32, "interband_onset_eV": null, "reflectance_percent": {"450 nm": 53, "550 nm": 61, "633 nm": 62, "650 nm": 63}, "permittivity_at_633_nm": {"ε1": -7.5, "ε2": 22}, "interband_ε2": {"0.5 eV": 138, "0.75 eV": 91, "1 eV": 58, "1.25 eV": 45, "1.5 eV": 31, "2 eV": 22, "3 eV": 13, "5 eV": 6.6}, "plasmonic_quality_−ε1/ε2_at_633_nm": 0.34, "colour_CIELAB": {"L*": 82, "a*": -2, "b*": 7, "C*": 7}, "sunlight_absorbed_by_an_opaque_piece_percent": 34, "daylight_through_a_10_nm_film_percent": 22, "width_of_hyperbolic_range_eV": 0.0, "absorption_of_a_small_sphere_in_water_um2_per_um3": {"400 to 700 nm": 16, "700 to 1350 nm": 3.8}, "mean_interband_ε2_from_800_to_2500_nm": 68}, "structure": {"cell": {"a": 5.237, "b": 6.451, "c": 6.4}, "sites": [["Hf", "4b", 0.25, 0.1649, 0], ["Zr", "4b", 0.25, 0.6638, 0.1706], ["Ni", "4a", 0, 0, 0.3325]], "relaxed_in": "r²SCAN", "starting_structure": "a calculated one from the Alexandria database"}, "ground_state": {"method": "r²SCAN", "program": "dft", "energy_above_hull_meV_per_atom": 26, "magnetic_order": "none"}, "notes_on_the_results": {"notes": ["The free electrons' plasma energy is 2.44 eV (2.4 along a, 2.6 along b and 2.4 along c). The mean ε₁ first rises through zero at 0.11 eV, but with an ε₂ of 418 that is too damped to count as a plasmon. The lowest zero that is sharp, or has little loss, is the plasmon at 16.32 eV.", "The mean ε₂ of the transitions between bands is already over 1 at 0.3 eV, the lowest energy that is looked at, so no onset is given. A clear window, in which it stays under 1 just above the plasmon, is looked for only where the plasmon lies under 5 eV.", "At 633 nm, depending on the polarisation, it reflects 65% along a, 61% along b and 61% along c, a contrast of 4 points.", "The absorption of a small sphere of it in water has no strong, clear peak between 0.5 and 5 eV, but rises to 73 μm² per μm³ by 5 eV. The sphere's plasmon needs ε₁ near −3.5 and a small ε₂.", "From 0.39 eV to 0.69 eV, ε₁ is negative for one polarisation and positive for another. But to count as hyperbolic it has to be larger in size than ε₂ in both, and no such range is 0.05 eV wide. Within that stretch it comes nearest at 0.59 eV, where ε is 28 + 123i along a, −29 + 125i along b and −20 + 128i along c.", "The remaining notes are on the crystal's structure and ground state.", "Another structure of this formula, one from Alexandria in space group Fmmm, lies 7 meV per atom below the crystal."]}, "run_times": {"this_property": ["r²SCAN single point with independent-particle optics (6 atoms, 640 k-points, 320-point k-mesh for the optics, 120 bands, k·p interpolation between the k-points): 1.9 min on 4 vCPUs (Intel Xeon)."]}}